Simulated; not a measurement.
{"formula": "Ir(HF2)F4", "space_group": "C2/m", "property": "relaxed structure and formation energy", "method": {"name": "r²SCAN+rVV10", "program": "our DFT code", "known_error": "On molecular and organic crystals with hydrogen in our tests, none with a Hubbard U, it put 14 formation energies 0.1 eV per atom below their measured enthalpies, and made volumes 5% too small, on average. Its competing phases and elements may have used any of our builds. Put on one zero, their energies agreed within 0.13 meV per atom in nine of ten, but about one magnetic run in fifty ended in another state."}, "notes": ["A learned potential took the relaxation's first steps, and DFT finished it. No distortion of lower symmetry was looked for, except any that an order of spins or orbitals brings, so the crystal may be unstable against one.", "The values with spin–orbit coupling rest on a further run, with no atom moved and the spins started along c. All the others leave it out. In our tests on six compounds, our DFT code and VASP differed by 0.01 eV per atom on average in the coupling's effect on the formation energy.", "The hull is built from a list of measured and predicted phases of these elements, in the same method. Most of those were relaxed by a learned potential and then loosely by DFT, which in a few left the potential's cell as it was.", "In our tests the cohesive energies of 22 transition metals missed by 0.4 eV per atom on average, and a compound carries its elements' errors in proportion.", "A label such as F1 counts that element's sites, in the structure's order.", "The formation energy is relative to fcc Ir, H₂ molecules and F₂ molecules.", "Our list of phases has no other structure of this formula, so none was compared.", "Its gap is called direct or indirect in the zone of the magnetic cell, which is twice as large as the crystal's primitive cell and folds its bands.", "Without a U, the gap in r²SCAN+rVV10 of a compound with moments on an open d shell can be several times too narrow.", "The magnetic orders were compared without spin–orbit coupling, which is strong on Ir, and can change which is lowest.", "r²SCAN+rVV10 can choose the wrong magnetic order, or give one to a crystal that really has none."], "caution": "Some of these results are doubtful; see the notes after them.", "structure": {"cell": {"a": 4.995, "b": 8.357, "c": 5.288, "beta": 118.26}, "sites": [["Ir", "2a", 0, 0, 0], ["H", "2c", 0, 0, 0.5], ["F", "4i", 0.1752, 0, 0.7385], ["F", "8j", 0.235, 0.34, 0.7735]], "relaxed_in": "r²SCAN+rVV10", "before_relaxation": {"source": "a calculated one from the Alexandria database", "space_group": "C2/m", "cell": {"a": 5.28, "b": 9.006, "c": 5.464, "beta": 118.03}, "sites": [["Ir", "2a", 0, 0, 0], ["H", "2c", 0, 0, 0.5], ["F", "4i", 0.1587, 0, 0.7347], ["F", "8j", 0.2368, 0.3509, 0.7844]]}}, "values": {"formation_energy_eV_per_atom": -1.608, "energy_above_hull_meV_per_atom": 29, "cohesive_energy_eV_per_atom": 3.51, "band_gap_eV": 0.47, "gap_is_direct": false, "least_direct_gap_eV": 0.53, "density_g_per_cm3": 5.25, "volume_Å3_per_atom": 12.15, "magnetic_order": "antiferromagnetic", "kind_of_order_is_decided_in_this_method": true, "net_moment_μB_per_formula_unit": 0.0, "formation_energy_with_spin_orbit_eV_per_atom": -1.634, "band_gap_with_spin_orbit_eV": 0.49, "dimensions_of_bonding": 1, "is_polar": false, "nearest_neighbours_Å": {"H–F": 1.15, "Ir–F": 1.86}, "neighbours": {"Ir": "6 F (4 at 1.86 and 2 at 1.96 Å) [IrF₆ octahedron]", "H": "2 F at 1.15 Å (180° apart)", "F1": "1 H at 1.15 Å and 1 Ir at 1.96 Å", "F2": "1 Ir at 1.86 Å"}, "lowest_mixture_of_other_formulas": [{"formula": "IrF6", "space_group": "Pnma", "share_of_atoms": 0.438, "formation_energy_eV_per_atom": -1.646, "structure_is_from": "the Materials Project"}, {"formula": "IrF4", "space_group": "Fdd2", "share_of_atoms": 0.312, "formation_energy_eV_per_atom": -1.592, "structure_is_from": "the Materials Project"}, {"formula": "HF", "space_group": "Cmc2_1", "share_of_atoms": 0.25, "formation_energy_eV_per_atom": -1.678, "structure_is_from": "our own calculations"}], "energy_above_that_mixture_meV_per_atom": 29}, "notes_on_the_results": {"notes": ["The strongest bonds, judged by their lengths, form chains, and the shortest contact between those is F–F at 2.73 Å.", "By the formula's charges, its Ir has four 5d electrons, and in an octahedron spin–orbit coupling usually leaves such an ion with no moment (J = 0). So the real crystal may well have no moments on Ir, and no order of them. In our tests K₂OsBr₆ and Ba₂YIrO₆ kept their moments even with the coupling, though both are really non-magnetic (Warzanowski et al., doi:10.1103/PhysRevB.108.125120, 2023; and Hammerath et al., arXiv:1707.06027, 2017)."]}, "run_times": {"relaxation_and_ground_state": ["The learned potential PET-MAD, first guess at the structure, which DFT may not use (8 atoms): 16 s on 4 vCPUs (Intel Xeon).", "Our DFT code, r²SCAN+rVV10 single point, 5 runs (8 atoms): from 10 s (192 k-points, light settings) to 15 s (6×6×6 k-mesh, spin-polarised, light settings) on 4 vCPUs (Intel Xeon), summing to 59 s.", "Our DFT code, r²SCAN+rVV10 single point, 12 runs (spin-polarised): from 4 s (16 atoms, 96 k-points, light settings) to 13 s (16 atoms, 144 k-points, light settings) on 16 vCPUs, summing to 80 s.", "Our DFT code, r²SCAN+rVV10 relaxation, 6 runs (spin-polarised): from 4 s (16 atoms, 96 k-points, 2 steps) to 35 s (16 atoms, 256 k-points, 5 steps) on 16 vCPUs, summing to 92 s.", "Our DFT code, r²SCAN+rVV10 single point with band energies, 3 runs (16 atoms, spin-polarised): from 5 s (54 k-points, bands at 13 k-points) to 41 s (256 k-points, bands at 35 k-points) on 16 vCPUs, summing to 56 s.", "Our DFT code, r²SCAN+rVV10+SOC single point with band energies (16 atoms, 54 k-points, bands at 13 k-points): 20 s on 16 vCPUs (Intel Xeon).", "Together these used 71 vCPU-minutes."]}}